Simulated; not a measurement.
{"formula": "YNiIn6", "space_group": "P4/mmm", "property": "optical response and colour of a metal", "method": {"name": "r²SCAN", "program": "dft", "known_error": "In our tests on 21 metals, its reflectance near 633 nm missed the measured one by 4 percentage points in the median, but by 19 to 28 in copper, TiN and AuAl₂, and in an earlier test by 38 in VN."}, "notes": ["The spectrum is that of independent particles, without local fields or spin–orbit coupling. The free electrons' damping isn't calculated, but taken as 0.1 eV. The transitions between bands are smeared by 0.1 eV, and their lifetimes, which would smooth peaks and dips, are left out.", "A reflectance is a flat surface's at normal incidence, and the colour is that of its mirror reflection in daylight. They and ε are means over polarisations. The film is free-standing and has that mean ε, and the sunlight is AM1.5G. The sphere is far smaller than the wavelength, and a value for a range is a mean over photon energy. The dip is the lowest clear local minimum from 390 to 750 nm, and its place is only rough.", "The lowest plasmon is taken as the first energy at which ε₁ rises through zero with an ε₂ under 2, or under 5 if that zero is sharp. The strongest peak of energy loss can lie far higher. Over 8 eV ε₁ often grazes zero, so the plasmon can be many eV wide, and another zero could have counted. Its energy hasn't been tested against measurement."], "structure": {"cell": {"a": 4.402, "c": 9.758}, "sites": [["Y", "1a", 0, 0, 0], ["Ni", "1b", 0, 0, 0.5], ["In", "2h", 0.5, 0.5, 0.1403], ["In", "4i", 0, 0.5, 0.3435]], "relaxed_in": "r²SCAN", "starting_structure": "a guess, made by putting other elements into a known structure and scaling its cell"}, "values": {"unscreened_plasma_energy_of_free_electrons_eV": 4.54, "polarisation_of_plasmon_and_onset": "none, as they are those of the mean ε", "lowest_plasmon_eV": 12.12, "interband_onset_eV": null, "reflectance_percent": {"450 nm": 65, "550 nm": 65, "633 nm": 65, "650 nm": 64}, "permittivity_at_633_nm": {"ε1": -3.4, "ε2": 35}, "dip_in_reflectance": {"wavelength_nm": 740, "reflectance_percent": 60}, "interband_ε2": {"0.5 eV": 72, "0.75 eV": 57, "1 eV": 47, "1.25 eV": 33, "1.5 eV": 31, "2 eV": 34, "3 eV": 16, "5 eV": 4.4}, "plasmonic_quality_−ε1/ε2_at_633_nm": 0.1, "colour_CIELAB": {"L*": 85, "a*": 0, "b*": -1, "C*": 1}, "sunlight_absorbed_by_an_opaque_piece_percent": 34, "daylight_through_a_10_nm_film_percent": 14, "width_of_hyperbolic_range_eV": 0.0, "absorption_of_a_small_sphere_in_water_um2_per_um3": {"400 to 700 nm": 10, "700 to 1350 nm": 4.1}, "mean_interband_ε2_from_800_to_2500_nm": 46}, "ground_state": {"method": "r²SCAN", "program": "dft", "energy_above_hull_meV_per_atom": 134, "magnetic_order": "none"}, "notes_on_the_results": {"notes": ["The mean ε₁ first rises through zero at 1.65 eV, but with an ε₂ of 29 that is too damped to count as a plasmon. The lowest zero that is sharp, or has little loss, is the plasmon at 12.12 eV.", "The mean ε₂ of the transitions between bands is already over 1 at 0.3 eV, the lowest energy that is looked at, so no onset is given. A clear window, in which it stays under 1 just above the plasmon, is looked for only where the plasmon lies under 5 eV.", "The absorption of a small sphere of it in water has no strong, clear peak between 0.5 and 5 eV, but rises to 82 μm² per μm³ by 5 eV. The sphere's plasmon needs ε₁ near −3.5 and a small ε₂.", "From 1.48 eV to 1.95 eV, ε₁ is negative for one polarisation and positive for another. But to count as hyperbolic it has to be larger in size than ε₂ in both, and no such range is 0.05 eV wide. Within that stretch it comes nearest at 1.72 eV, where ε is 8.0 + 30i across c and −11 + 31i along c."]}, "run_times": {"this_property": ["r²SCAN single point with independent-particle optics (8 atoms, 294 k-points, 147-point k-mesh for the optics, 119 bands, k·p interpolation between the k-points): 67 s on 4 vCPUs (AMD EPYC)."]}}